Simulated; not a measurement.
{"material": "Si₀.₀₃₁₂₅Ge₀.₈₇₅Sn₀.₀₉₃₇₅/Ge on Ge(001)", "family": "junctions of silicon, germanium and tin", "design": {"substrate": "Ge", "face": "001", "first": "Si0.03125Ge0.875Sn0.09375", "second": "Ge"}, "junction": "Si₀.₀₃₁₂₅Ge₀.₈₇₅Sn₀.₀₉₃₇₅/Ge on Ge(001)", "substrate": "Ge", "face": "001", "method": "VASP. Each layer is strained to the substrate's lattice and relaxed in r²SCAN+rVV10. Its band edges are HSE06's, plus the shift that spin–orbit coupling gives the valence edge in r²SCAN. A superlattice of the two, relaxed in r²SCAN, lines them up. An alloy's conduction edge is the centre of its lowest unfolded valley. Its valence edge comes from the centre of its cell's three top levels, split again by the standard three-band formula, with its parents' calculated splitting under this strain and the cell's own strength of spin–orbit coupling.", "check_against_measurements": {"summary": "Against 19 measured junctions on (001), the barrier for holes missed by 0.10 eV on average, which passed narrowly. Most were measured by only one laboratory each, 17 have pure silicon as one side, and only three differ in tin, by up to 10%. The four barriers for electrons all join silicon to alloys with at most 35% germanium, so those in germanium-rich or tin alloys are unchecked, as are junctions of germanium with its tin alloys, the (110) face and the gaps.", "properties": {"barrier for holes": {"bar": "met", "least_change_taken_as_resolved": "0.2 eV"}, "barrier for electrons": {"bar": "missed, with only four measured junctions against the six needed, though those were 0.05 eV off on average", "least_change_taken_as_resolved": "0.2 eV"}}}, "limits": "The atoms are at rest and the interfaces abrupt. Each layer is taken as coherent and uniform, whether or not it could be grown so. This method's gaps are mostly too small, by up to about 0.3 eV in cubic III–V compounds, 0.5 in cubic II–VI ones and 0.9 in ZnO, so it can close a narrow gap that is really open. Against the centre of the top levels in cells of 256 atoms, in r²SCAN without spin–orbit coupling, an alloy's valence edge was mostly within 0.04 eV, but up to 0.12 too low in alloys of very unlike anions, whose highest, partly localised level lay up to 0.18 above it. The small cell also mixes the valleys, so the conduction edge can lie 0.3 eV above the cell's lowest level, and is then uncertain by about 0.1.", "definition": "A barrier is the step in energy that a carrier meets in passing from the first layer into the second, as the mean of the superlattice's two interfaces. For electrons it is the second layer's conduction edge less the first's, and for holes the first layer's valence edge less the second's.", "barriers_eV": {"HSE06": {"electrons": 0.041, "holes": 0.152}, "HSE06 with spin–orbit coupling": {"electrons": 0.041, "holes": 0.182}}, "alignment_as_calculated": "of type I, with both carriers in the first layer, though its smaller barrier is near enough to zero for the method's error to change the type", "first_layer": {"material": "Si0.03125Ge0.875Sn0.09375", "cell": "one special quasirandom structure of 32 atoms", "unstrained_a_by_Vegards_law_A": 5.726, "mean_strain_in_plane_percent": -1.33, "strain_along_growth_axis_percent": 1.12, "mean_tensile_stress_in_plane_GPa": -2.0, "mean_bond_lengths_A": {"Ge–Ge": 2.448, "Ge–Sn": 2.568, "Si–Ge": 2.41, "Sn–Sn": 2.7}, "band_gap_eV": {"HSE06": 0.619, "HSE06 with spin–orbit coupling": 0.492}, "HSE06_valleys_above_conduction_edge_eV": {"L": [0.03, 0.0, 0.01, 0.01], "Γ": [0.06], "Δ": [0.18, 0.18, 0.36], "X": [0.3, 0.34, 0.46]}, "splitting_of_top_two_valence_bands_from_its_parents_under_this_strain_eV": 0.108, "small_cells_own_highest_level_above_the_valence_edge_eV": 0.02, "structure_before_relaxing": {"cell_A": [[7.99, 0.0, 0.0], [0.0, 7.99, 0.0], [0.0, 0.0, 11.597]], "symbols": ["Si", "Ge", "Ge", "Ge", "Sn", "Ge", "Ge", "Ge", "Ge", "Ge", "Ge", "Ge", "Ge", "Ge", "Ge", "Ge", "Ge", "Ge", "Ge", "Ge", "Ge", "Ge", "Ge", "Ge", "Ge", "Ge", "Ge", "Ge", "Ge", "Sn", "Sn", "Ge"], "positions_A": [[0.0, 0.0, 0.725], [1.998, 0.0, 2.174], [1.998, 1.998, 3.624], [0.0, 1.998, 5.074], [0.0, 0.0, 6.523], [1.998, 0.0, 7.973], [1.998, 1.998, 9.422], [0.0, 1.998, 10.872], [0.0, 3.995, 0.725], [1.998, 3.995, 2.174], [1.998, 5.993, 3.624], [0.0, 5.993, 5.074], [0.0, 3.995, 6.523], [1.998, 3.995, 7.973], [1.998, 5.993, 9.422], [0.0, 5.993, 10.872], [3.995, 0.0, 0.725], [5.993, 0.0, 2.174], [5.993, 1.998, 3.624], [3.995, 1.998, 5.074], [3.995, 0.0, 6.523], [5.993, 0.0, 7.973], [5.993, 1.998, 9.422], [3.995, 1.998, 10.872], [3.995, 3.995, 0.725], [5.993, 3.995, 2.174], [5.993, 5.993, 3.624], [3.995, 5.993, 5.074], [3.995, 3.995, 6.523], [5.993, 3.995, 7.973], [5.993, 5.993, 9.422], [3.995, 5.993, 10.872]]}, "structure_after_relaxing": {"cell_A": [[7.99, 0.0, 0.0], [0.0, 7.99, 0.0], [0.0, 0.0, 11.581]], "symbols": ["Si", "Ge", "Ge", "Ge", "Sn", "Ge", "Ge", "Ge", "Ge", "Ge", "Ge", "Ge", "Ge", "Ge", "Ge", "Ge", "Ge", "Ge", "Ge", "Ge", "Ge", "Ge", "Ge", "Ge", "Ge", "Ge", "Ge", "Ge", "Ge", "Sn", "Sn", "Ge"], "positions_A": [[0.032, 0.012, 0.766], [1.97, 0.018, 2.165], [2.01, 1.99, 3.567], [0.03, 2.058, 4.942], [0.009, 0.012, 6.503], [2.076, -0.004, 8.05], [2.009, 2.009, 9.436], [0.018, 1.954, 10.903], [0.018, 3.978, 0.753], [2.014, 3.978, 2.176], [2.009, 6.002, 3.563], [0.016, 5.93, 4.96], [0.109, 3.982, 6.396], [1.997, 3.994, 7.955], [2.014, 5.976, 9.448], [0.108, 6.03, 10.984], [3.964, 0.013, 0.766], [6.02, -0.0, 2.147], [5.98, 2.008, 3.587], [3.961, 1.98, 5.019], [3.968, 0.02, 6.507], [5.896, 0.091, 7.974], [5.981, 1.941, 9.514], [3.977, 1.998, 10.9], [3.977, 3.975, 0.751], [5.976, 3.994, 2.151], [5.979, 5.982, 3.587], [3.976, 6.018, 5.038], [3.896, 3.987, 6.41], [6.005, 3.916, 7.875], [5.989, 6.058, 9.519], [3.897, 5.984, 10.981]]}}, "second_layer": {"material": "Ge", "cell": "four atoms", "unstrained_a_by_Vegards_law_A": 5.65, "mean_strain_in_plane_percent": 0.0, "strain_along_growth_axis_percent": 0.0, "mean_tensile_stress_in_plane_GPa": -0.0, "mean_bond_lengths_A": {"Ge–Ge": 2.447}, "band_gap_eV": {"HSE06": 0.812, "HSE06 with spin–orbit coupling": 0.716}, "HSE06_valleys_above_conduction_edge_eV": {"L": [-0.0, -0.0, 0.0, 0.0], "Γ": [0.09], "Δ": [0.24, 0.24, 0.24], "X": [0.44, 0.44, 0.44]}, "r2SCAN_splitting_of_top_two_valence_bands_eV": 0.0, "structure_before_relaxing": {"cell_A": [[3.995, 0.0, 0.0], [0.0, 3.995, 0.0], [0.0, 0.0, 5.65]], "symbols": ["Ge", "Ge", "Ge", "Ge"], "positions_A": [[0.0, 0.0, 0.706], [1.998, 0.0, 2.119], [1.998, 1.998, 3.531], [0.0, 1.998, 4.944]]}, "structure_after_relaxing": {"cell_A": [[3.995, 0.0, 0.0], [0.0, 3.995, 0.0], [0.0, 0.0, 5.65]], "symbols": ["Ge", "Ge", "Ge", "Ge"], "positions_A": [[0.0, 0.0, 0.706], [1.998, 0.0, 2.119], [1.998, 1.998, 3.531], [0.0, 1.998, 4.944]]}}, "superlattice_before_relaxing": {"cell_A": [[7.99, 0.0, 0.0], [0.0, 7.99, 0.0], [0.0, 0.0, 34.321]], "symbols": ["Si", "Ge", "Ge", "Ge", "Sn", "Ge", "Ge", "Ge", "Ge", "Ge", "Ge", "Ge", "Ge", "Ge", "Ge", "Ge", "Ge", "Ge", "Ge", "Ge", "Ge", "Ge", "Ge", "Ge", "Ge", "Ge", "Ge", "Ge", "Ge", "Sn", "Sn", "Ge", "Si", "Ge", "Ge", "Ge", "Ge", "Ge", "Ge", "Ge", "Ge", "Ge", "Ge", "Ge", "Ge", "Ge", "Ge", "Ge", "Ge", "Ge", "Ge", "Ge", "Ge", "Ge", "Ge", "Ge", "Ge", "Ge", "Ge", "Ge", "Ge", "Ge", "Ge", "Ge", "Ge", "Ge", "Ge", "Ge", "Ge", "Ge", "Ge", "Ge", "Ge", "Ge", "Ge", "Ge", "Ge", "Ge", "Ge", "Ge", "Ge", "Ge", "Ge", "Ge", "Ge", "Ge", "Ge", "Ge", "Ge", "Ge", "Ge", "Ge", "Ge", "Ge", "Ge", "Ge"], "positions_A": [[0.032, 0.012, 0.766], [1.97, 0.018, 2.165], [2.01, 1.99, 3.567], [0.03, 2.058, 4.942], [0.009, 0.012, 6.503], [2.076, 7.986, 8.05], [2.009, 2.009, 9.436], [0.018, 1.954, 10.903], [0.018, 3.978, 0.753], [2.014, 3.978, 2.176], [2.009, 6.002, 3.563], [0.016, 5.93, 4.96], [0.109, 3.982, 6.396], [1.997, 3.994, 7.955], [2.014, 5.976, 9.448], [0.108, 6.03, 10.984], [3.964, 0.013, 0.766], [6.02, 7.99, 2.147], [5.98, 2.008, 3.587], [3.961, 1.98, 5.019], [3.968, 0.02, 6.507], [5.896, 0.091, 7.974], [5.981, 1.941, 9.514], [3.977, 1.998, 10.9], [3.977, 3.975, 0.751], [5.976, 3.994, 2.151], [5.979, 5.982, 3.587], [3.976, 6.018, 5.038], [3.896, 3.987, 6.41], [6.005, 3.916, 7.875], [5.989, 6.058, 9.519], [3.897, 5.984, 10.981], [0.032, 0.012, 12.347], [1.97, 0.018, 13.746], [2.01, 1.99, 15.148], [0.03, 2.058, 16.523], [0.018, 3.978, 12.334], [2.014, 3.978, 13.757], [2.009, 6.002, 15.144], [0.016, 5.93, 16.541], [3.964, 0.013, 12.347], [6.02, 7.99, 13.728], [5.98, 2.008, 15.168], [3.961, 1.98, 16.6], [3.977, 3.975, 12.332], [5.976, 3.994, 13.732], [5.979, 5.982, 15.168], [3.976, 6.018, 16.618], [7.99, 7.99, 18.077], [1.998, 7.99, 19.49], [1.998, 1.998, 20.902], [7.99, 1.998, 22.315], [7.99, 7.99, 23.727], [1.998, 7.99, 25.14], [1.998, 1.998, 26.552], [7.99, 1.998, 27.965], [7.99, 7.99, 29.377], [1.998, 7.99, 30.79], [1.998, 1.998, 32.202], [7.99, 1.998, 33.615], [7.99, 3.995, 18.077], [1.998, 3.995, 19.49], [1.998, 5.993, 20.902], [7.99, 5.993, 22.315], [7.99, 3.995, 23.727], [1.998, 3.995, 25.14], [1.998, 5.993, 26.552], [7.99, 5.993, 27.965], [7.99, 3.995, 29.377], [1.998, 3.995, 30.79], [1.998, 5.993, 32.202], [7.99, 5.993, 33.615], [3.995, 7.99, 18.077], [5.993, 7.99, 19.49], [5.993, 1.998, 20.902], [3.995, 1.998, 22.315], [3.995, 7.99, 23.727], [5.993, 7.99, 25.14], [5.993, 1.998, 26.552], [3.995, 1.998, 27.965], [3.995, 7.99, 29.377], [5.993, 7.99, 30.79], [5.993, 1.998, 32.202], [3.995, 1.998, 33.615], [3.995, 3.995, 18.077], [5.993, 3.995, 19.49], [5.993, 5.993, 20.902], [3.995, 5.993, 22.315], [3.995, 3.995, 23.727], [5.993, 3.995, 25.14], [5.993, 5.993, 26.552], [3.995, 5.993, 27.965], [3.995, 3.995, 29.377], [5.993, 3.995, 30.79], [5.993, 5.993, 32.202], [3.995, 5.993, 33.615]]}, "superlattice_after_relaxing": {"cell_A": [[7.99, 0.0, 0.0], [0.0, 7.99, 0.0], [0.0, 0.0, 34.321]], "symbols": ["Si", "Ge", "Ge", "Ge", "Sn", "Ge", "Ge", "Ge", "Ge", "Ge", "Ge", "Ge", "Ge", "Ge", "Ge", "Ge", "Ge", "Ge", "Ge", "Ge", "Ge", "Ge", "Ge", "Ge", "Ge", "Ge", "Ge", "Ge", "Ge", "Sn", "Sn", "Ge", "Si", "Ge", "Ge", "Ge", "Ge", "Ge", "Ge", "Ge", "Ge", "Ge", "Ge", "Ge", "Ge", "Ge", "Ge", "Ge", "Ge", "Ge", "Ge", "Ge", "Ge", "Ge", "Ge", "Ge", "Ge", "Ge", "Ge", "Ge", "Ge", "Ge", "Ge", "Ge", "Ge", "Ge", "Ge", "Ge", "Ge", "Ge", "Ge", "Ge", "Ge", "Ge", "Ge", "Ge", "Ge", "Ge", "Ge", "Ge", "Ge", "Ge", "Ge", "Ge", "Ge", "Ge", "Ge", "Ge", "Ge", "Ge", "Ge", "Ge", "Ge", "Ge", "Ge", "Ge"], "positions_A": [[-0.015, -0.003, 0.742], [1.975, -0.011, 2.095], [2.017, 1.983, 3.502], [0.048, 2.055, 4.919], [0.014, 0.016, 6.504], [2.08, 7.985, 8.059], [2.014, 2.011, 9.443], [0.024, 1.952, 10.907], [-0.006, 4.001, 0.757], [2.025, 4.008, 2.135], [2.015, 6.01, 3.552], [0.022, 5.931, 4.957], [0.12, 3.976, 6.387], [2.0, 3.992, 7.959], [2.02, 5.972, 9.458], [0.117, 6.032, 10.995], [4.013, -0.004, 0.731], [6.019, 7.99, 2.167], [5.977, 2.011, 3.593], [3.948, 1.976, 5.004], [3.965, 0.022, 6.507], [5.894, 0.094, 7.981], [5.978, 1.944, 9.526], [3.974, 2.005, 10.924], [4.0, 4.001, 0.702], [5.964, 3.997, 2.156], [5.976, 5.98, 3.596], [3.974, 6.02, 5.04], [3.891, 3.982, 6.406], [6.008, 3.914, 7.87], [5.987, 6.055, 9.533], [3.893, 5.975, 11.011], [0.048, 0.016, 12.36], [1.967, 0.028, 13.801], [1.988, 1.996, 15.241], [-0.017, 1.994, 16.632], [0.023, 3.973, 12.335], [1.984, 3.966, 13.806], [1.987, 5.993, 15.188], [-0.006, 5.993, 16.612], [3.951, 0.016, 12.368], [6.025, 7.989, 13.712], [6.005, 1.985, 15.168], [4.013, 1.99, 16.61], [3.972, 3.97, 12.388], [6.006, 3.992, 13.757], [6.003, 6.002, 15.164], [4.001, 5.998, 16.589], [7.982, 7.984, 18.039], [1.999, 7.988, 19.445], [1.998, 1.998, 20.862], [7.99, 1.998, 22.286], [7.99, 7.991, 23.71], [1.997, 7.991, 25.132], [1.998, 2.0, 26.549], [7.99, 2.0, 27.963], [7.99, 7.992, 29.377], [1.99, 7.992, 30.804], [1.985, 1.99, 32.237], [7.983, 1.973, 33.678], [7.979, 3.999, 18.037], [2.001, 3.996, 19.438], [1.998, 5.99, 20.865], [7.992, 5.992, 22.291], [7.99, 3.994, 23.71], [1.997, 3.995, 25.13], [1.998, 5.992, 26.549], [7.99, 5.992, 27.964], [7.992, 3.995, 29.383], [1.986, 3.996, 30.822], [1.985, 6.003, 32.234], [7.979, 6.02, 33.67], [4.002, 7.984, 18.029], [5.99, 7.984, 19.461], [5.989, 1.998, 20.87], [3.992, 1.997, 22.288], [3.992, 7.991, 23.71], [5.989, 7.991, 25.131], [5.988, 2.0, 26.55], [3.992, 2.002, 27.975], [3.992, 7.992, 29.39], [5.998, 7.994, 30.798], [6.004, 1.994, 32.225], [4.001, 1.991, 33.629], [4.005, 3.999, 18.016], [5.987, 4.0, 19.458], [5.989, 5.992, 20.881], [3.99, 5.993, 22.293], [3.992, 3.994, 23.709], [5.99, 3.995, 25.128], [5.988, 5.991, 26.55], [3.992, 5.99, 27.975], [3.991, 3.995, 29.404], [6.002, 3.995, 30.809], [6.004, 5.999, 32.216], [4.005, 6.001, 33.62]]}, "run_times": ["r²SCAN+rVV10 relaxation of a strained layer in VASP, 2 runs (4 to 32 atoms): 76 to 1,710 s each on 16 vCPUs (AMD EPYC, Intel Xeon).", "r²SCAN and HSE06 levels of a strained layer in VASP, 2 runs (4 to 32 atoms): 237 to 4,648 s each on 16 vCPUs (AMD EPYC, Intel Xeon).", "r²SCAN levels of a strained layer, without and with spin–orbit coupling, in VASP, 2 runs (4 to 32 atoms): 44 to 1,005 s each on 16 vCPUs (AMD EPYC).", "r²SCAN relaxation of the superlattice in VASP (96 atoms): 1,473 s on 60 vCPUs (Intel Xeon)."]}